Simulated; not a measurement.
{"formula": "CaPd2Sn", "space_group": "R-3m", "property": "plasma frequency and Fermi velocity", "method": {"name": "r²SCAN", "program": "The DFT code and BoltzTraP2 26.3.1", "known_error": "In our tests on 28 metals, its plasma frequencies missed the measured ones by 13% in the median and were mostly too high, most of all in the magnets Fe and FeSn, at 1.7 and 2.6 times the measured."}, "notes": ["BoltzTraP2 interpolated the bands from 627 irreducible k-points. The sums over the Fermi surface are at 300 K, without spin–orbit coupling. The plasma frequency is Drude's, unscreened. All electrons are taken to have one mean free path λ, which isn't calculated. Correlations that make electrons heavier are left out."], "caution": "The crystal's structure or ground state is in some doubt; see the notes after the results.", "values": {"plasma_frequency_eV": 6.33, "rms_fermi_velocity_1e5_m_per_s": 8.49, "resistivity_times_mean_free_path_1e-16_ohm_m2": 10.9, "lowest_plasma_frequency_eV": 4.85, "highest_plasma_frequency_eV": 6.96, "resistivity_times_mean_free_path_along_best_axis_1e-16_ohm_m2": 9.25, "resistivity_times_mean_free_path_along_worst_axis_1e-16_ohm_m2": 16.8}, "structure": {"cell": {"a": 4.597, "c": 13.972}, "sites": [["Ca", "3a", 0, 0, 0], ["Pd", "6c", 0, 0, 0.2068], ["Sn", "3b", 0, 0, 0.5]], "relaxed_in": "r²SCAN", "starting_structure": "a calculated one from the Alexandria database"}, "ground_state": {"method": "r²SCAN", "program": "dft", "energy_above_hull_meV_per_atom": 41, "magnetic_order": "none"}, "notes_on_the_results": {"notes": ["The plasma frequency is 6.96 eV in the ab plane and 4.85 along c, with a root mean square of 6.33. On their own k-mesh, these sums have 0.45 states per eV and atom at the Fermi level.", "The resistivity times λ is 9.25 × 10⁻¹⁶ Ω m² in the ab plane and 16.8 along c, with a harmonic mean of 10.9.", "The remaining notes are on the crystal's structure and ground state.", "The crystal lies 41 meV per atom above another structure of this formula, one built by analogy with a form of EuPd₂Ge, in space group Pna2_1."]}, "run_times": {"this_property": ["r²SCAN single point with band energies, 4 runs (4 atoms, 675 k-points): from 11 s (bands at 94 k-points) to 22 s (bands at 320 k-points) on 4 vCPUs (Intel Xeon), summing to 71 s.", "r²SCAN single point with band energies (4 atoms, 675 k-points, bands at 627 k-points): 9 s on 16 vCPUs (Intel Xeon).", "BoltzTraP2, band interpolation and Boltzmann transport, 3 runs (4 atoms, 3 bands): from 7 s (94 irreducible k-points) to 9 s (627 irreducible k-points) on 4 vCPUs (Intel Xeon), summing to 25 s.", "Together these used 8.8 vCPU-minutes."]}}